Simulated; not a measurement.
{"formula": "La5AlGe2", "space_group": "I4/mcm", "property": "magnetic ground state among collinear orders", "method": {"name": "r²SCAN", "program": "dft", "known_error": "On metals with no moment on V to Ni or in an f shell in our tests, it told rightly whether a magnet has a net moment or is an antiferromagnet in 4 of 7, gave moments to 7 of 18 that have no magnetic order, and made weak magnets' moments several times too large. Its competing phases and elements may have used any of our builds. Put on one zero, their energies agreed within 0.13 meV per atom in nine of ten, but about one magnetic run in fifty ended in another state."}, "notes": ["The moments are spins alone, and a site's is that within a sphere whose radius is about 0.4 of its atom's shortest bond.", "A label such as La1 counts that element's sites, in the structure's order."], "caution": "Some of these results are doubtful; see the notes after them.", "values": {"magnetic_order": "antiferromagnetic", "kind_of_order_is_decided_in_this_method": true, "net_moment_μB_per_formula_unit": 0.0, "site_moments_μB": {"La1": [0.04, -0.04, 0.0], "La2": [0.08, -0.08, 0.07, -0.07, 0.05, -0.05], "Al": [0.01, -0.01], "Ge": [0.01, -0.01]}, "list_of_orders": [{"order": "the ground state's order (spins opposed in half of the La2–La2 pairs at 3.46 Å, none at 4.09 Å and 1/6 at 4.17 Å)", "energy_meV_per_magnetic_atom": -1.2}, {"order": "spins opposed in none of the La2–La2 pairs at 3.46 Å, none at 4.09 Å and 1/3 at 4.17 Å", "energy_meV_per_magnetic_atom": -0.9}, {"order": "spins opposed in all of the La2–La2 pairs at 3.46 Å, none at 4.09 Å and 1/3 at 4.17 Å", "energy_meV_per_magnetic_atom": -0.6}, {"order": "parallel spins", "energy_meV_per_magnetic_atom": 0}]}, "structure": {"cell": {"a": 8.179, "c": 14.369}, "sites": [["La", "4c", 0, 0, 0], ["La", "16l", 0.1766, 0.6766, 0.1449], ["Al", "4a", 0, 0, 0.25], ["Ge", "8h", 0.3792, 0.8792, 0]], "relaxed_in": "r²SCAN", "starting_structure": "a calculated one from the Alexandria database"}, "ground_state": {"method": "r²SCAN", "program": "dft", "energy_above_hull_meV_per_atom": 47}, "notes_on_the_results": {"notes": ["By their coarse meshes of k-points, the list's energies can be several meV off.", "Spins are opposed in half of the La2–La2 pairs at 3.46 Å and in none at 4.09 Å. Each spin is spread over several atoms or lies between them. The spin density's absolute value adds up to 1.08 μB per formula unit, and the moments within atomic spheres, without their signs, to 0.32. The state that counts as parallel spins has a net moment of 0.13 μB per formula unit, though part of that state's own spin density is opposed, so that its absolute value adds up to 1.14. DFT often gives a metal weak moments that the real one lacks, so this one's may not be real.", "This is the lowest state found from 12 collinear starts. The list's distances and energies, per magnetic atom, are from rougher runs with fewer k-points, on the structure relaxed from parallel spins. With the full k-points, and relaxed only where that promised a gain, this state lies 1.5 meV per magnetic atom below parallel spins. Relaxing this order promised next to no gain, so its structure is the one to which the parallel start relaxed. Most of the moment lies outside the spheres of the atoms that count as magnetic, so these energies aren't couplings between those atoms' spins. The list leaves out the starts that lost their opposed spins, or that were compared only on other k-points, and some higher states. The atoms that count as magnetic here are 4/5 of the La."]}}